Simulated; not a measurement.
{"fragment": "AlH2(iPr-amd)", "formula": "AlC8H19N2", "abbreviations": {"iPr-amd": "N,N'-diisopropylacetamidinate, C8H17N2"}, "face": "Ni₂Al₃(10-11)", "about": "Part of a network of reactions for the thermal atomic layer deposition of Ni2Al3 on itself. The slab was cut from the crystal at rev-vdW-DF2's lattice (a = 4.023, c = 4.895 Å), and is 8.5 Å thick, with its lowest 56% of atoms held and Al outermost. In rev-vdW-DF2 it had the lowest surface energy of 27 endings of 9 low-index faces that aren't polar, each in its smallest cell, at chemical potentials midway between those of the film's equilibria with its two neighbouring solids. In rev-vdW-DF2's tests of this slab with Cl, CO and an adatom, a finer k-mesh than the energies' moved an energy of adsorption by up to 0.01 eV (0.9%), a wider cell (where the site was the same) by 0.01 eV (0.9%), and more held layers by 0.04 eV (2.9%), where the percentages are of those energies' mean size.", "method": "Plane-wave PAW DFT. rev-vdW-DF2 made the structures and vibrations, from starts that learned potentials proposed, and r²SCAN+rVV10, optB88-vdW and RPBE are single points on those structures. optB88-vdW is close kin to rev-vdW-DF2, so their agreement shows little, and RPBE has no dispersion, so it binds large fragments too weakly. A star marks what is adsorbed. Each fragment is alone in its cell on a clean face, where a film that grows is crowded and rough. Energies are electronic, with no zero-point energy unless they say so. The slab is Al96Ni48, with its lowest 80 atoms held, in a cell of 1.93 nm² by 27.5 Å, with a dipole correction. Its k-mesh is 2×2 shifted for structures and 3×3 for energies, which are extrapolated from a Gaussian smearing of 0.2 eV. Each energy had a search for lower electronic states. rev-vdW-DF2's also tested for a magnet, and the other methods have spin only where it found one. Free molecules and solids were relaxed in rev-vdW-DF2 too, in cells and meshes of their own, and each method has one cutoff for them and the slab. Atoms count as bonded within 1.22 times the sum of their covalent radii plus 0.1 Å, and hollows of different stacking aren't told apart. Wavenumbers are with the slab held still, so by the reduced mass the stretch of a bond to one of its atoms is too low, by up to about half where that atom is much the lighter.", "search": "The learned potential PET-MAD relaxed 112 starts, which were made by docking it at random sites. It then tried 96 changes to the lowest. Another learned potential relaxed 144 more starts. DFT relaxed 4 of the proposed structures.", "known_errors": ["Against 9 binding energies of H, O and small molecules on Ru, Rh and Ir, derived from measurements, the mean absolute error was 0.33 eV (29% of the mean size) in rev-vdW-DF2, 0.49 (43%) in r²SCAN+rVV10, 0.33 (29%) in optB88-vdW and 0.29 (25%) in RPBE. In rev-vdW-DF2, all of them were too strong. RPBE's error is mostly that of NH₃ and two alkanes, which it binds too weakly or not at all. In rev-vdW-DF2, 7 differences between them of over 0.2 eV (0.61 on average) were 25% off, and 100% had the right sign. So rev-vdW-DF2 missed our pass mark (0.2 eV and 25%, with differences under 50% off and 85% right in sign). Trends between faces are barely tested. No measured case had a halogen, a precursor or a large ligand, or was on Mo or a compound.", "In all 26 whole reactions that were checked against tabulated enthalpies (of metal halides, carbonyls and RuO₄), all four methods put the way from the gaseous precursor to the film too far uphill, by a mean 1.6 to 1.9 eV a molecule (47% to 57% of the mean size). Their spread doesn't show this error, and how it's shared among the steps is unknown.", "A random 75 early fragments were searched again, about three times as hard and from another seed. In rev-vdW-DF2 that found a state over 0.1 eV lower (3% of a mean formation energy) in 6 of them, by at most 0.8 eV. The larger ones among them had had about 50 to 65 starts on PET-MAD, where later ones have 112."], "first_starts_that_became_something_else_on_PET-MAD": {"AlH(iPr-amd)* + H*": 24, "Al(iPr-amd)* + 2 H*": 1}, "adsorption_energy_eV": {"reaction": "AlH2(iPr-amd)(g) → AlH2(iPr-amd)*", "rev-vdW-DF2": -2.14, "r²SCAN+rVV10": -2.31, "optB88-vdW": -2.27, "RPBE": -0.2, "range": "2.11 eV, 122% of their mean size (0.17 eV without RPBE)", "signs": "agree"}, "formation_energy_eV": {"reaction": "Al(solid) + 8 CH4(g) + 2 NH3(g) → AlH2(iPr-amd)* + 9.5 H2(g)", "rev-vdW-DF2": 4.08, "r²SCAN+rVV10": 4.86, "optB88-vdW": 3.67, "RPBE": 7.74, "range": "4.07 eV, 80% of their mean size (1.19 eV without RPBE)", "signs": "agree"}, "desorption": {"about": "Whole, by detailed balance with an ideal gas, assuming that every collision sticks with no barrier, on 15 sites a nm². It may react sooner. The adsorbate's atoms vibrate harmonically on a rigid slab, with imaginary modes and those under 50 cm⁻¹ raised to that, which understates the entropy of what is loosely bound.", "°C": [200, 300, 400], "rev-vdW-DF2_zero_point_change_on_adsorbing_eV": 0.01, "free_energy_of_adsorption_at_10_Pa_eV": {"rev-vdW-DF2": [-0.49, -0.15, 0.19], "r²SCAN+rVV10": [-0.67, -0.32, 0.02], "optB88-vdW": [-0.62, -0.28, 0.06]}, "log10_rate_constant_per_s": {"rev-vdW-DF2": [-1.4, 2.5, 5.2], "r²SCAN+rVV10": [-3.3, 0.9, 3.8], "optB88-vdW": [-2.8, 1.3, 4.2], "range": [1.9, 1.6, 1.4]}, "unbound_at_this_structure_or_too_weakly_bound_for_a_rate_in": ["RPBE"]}, "in_rev-vdW-DF2": {"bonded": "Al to 1 Al; C to 1 Al; N to 1 Al (×2); H to 1 Al", "bonds_to_the_slab_Å": {"Al1–Al(s)": [2.9], "C6–Al(s)": [2.08], "N7–Al(s)": [2.05], "N18–Al(s)": [2.04], "H29–Al(s)": [1.76]}, "own_bonds_Å": {"Al1–C6": 2.44, "C2–C6": 1.52, "Al1–N7": 1.92, "C6–N7": 1.58, "N7–C8": 1.51, "C8–C10": 1.53, "C8–C14": 1.53, "Al1–N18": 1.92, "C6–N18": 1.58, "N18–C19": 1.53, "C19–C21": 1.53, "C19–C25": 1.53, "Al1–H29": 1.64, "Al1–H30": 1.59}, "bader_charge_e": -1.81, "bader_charges_e": {"Al1": 2.3, "C2": 0.02, "C6": -0.12, "N7": -1.46, "C8": 0.31, "C10": 0.0, "C14": 0.0, "N18": -1.46, "C19": 0.29, "C21": 0.01, "C25": 0.01}, "work_function_eV": {"clean": 3.88, "with_it": 3.41}, "largest_move_of_a_slab_atom_Å": 0.44, "wavenumbers_cm-1": "59 73 84 86 116 121 150 170 187 213 218 231 241 252 270 279 302 310 325 332 371 381 394 412 431 448 523 535 590 611 652 673 705 745 805 835 889 900 916 919 927 933 1020 1033 1073 1078 1087 1097 1113 1124 1144 1152 1292 1302 1320 1336 1341 1355 1363 1364 1370 1416 1421 1422 1426 1429 1439 1445 1447 1449 1462 1727 1871 2866 2889 2902 2915 2923 2930 2942 2975 2981 2993 3004 3010 3010 3014 3024 3031 3036", "poses_and_their_eV_above_it_on_the_structures_mesh": [["Al to 1 Al; C to 1 Al; N to 1 Al (×2); H to 1 Al", 0.0], ["Al to 4 Al and 1 Ni; N to 1 Al; H to 1 Al (×2)", 0.13], ["Al to 4 Al; N to 1 Al; H to 1 Al (×2)", 0.35]], "structure_Å": "Al1 0.00 0.00 2.61; C2 -2.87 1.89 3.17; H3 -2.61 1.57 4.19; H4 -3.92 1.61 2.98; H5 -2.85 2.99 3.14; C6 -1.99 1.32 2.08; N7 -0.49 1.81 2.17; C8 -0.11 2.74 3.30; H9 -0.62 2.39 4.21; C10 -0.49 4.21 3.06; H11 -1.52 4.35 2.72; H12 -0.35 4.79 3.99; H13 0.19 4.65 2.31; C14 1.40 2.67 3.55; H15 1.96 3.03 2.68; H16 1.74 1.65 3.79; H17 1.66 3.32 4.41; N18 -1.85 -0.26 2.15; C19 -2.67 -1.16 3.08; H20 -2.53 -2.15 2.60; C21 -4.18 -0.91 3.12; H22 -4.70 -1.86 3.31; H23 -4.46 -0.21 3.92; H24 -4.56 -0.49 2.18; C25 -2.14 -1.31 4.51; H26 -2.13 -0.35 5.05; H27 -2.80 -2.00 5.05; H28 -1.12 -1.72 4.54; H29 1.07 -0.72 1.59; H30 0.55 -0.26 4.07; Al(s) 0.83 -0.47 -0.14; Al(s) -2.64 1.79 0.16; Al(s) 0.16 2.22 0.27; Al(s) -1.93 -0.96 0.24"}, "run_times": ["a search for a fragment's poses with the learned potential PET-MAD (174 atoms): 2,112 s on 16 vCPUs (AMD EPYC).", "relaxations with a learned potential, and not DFT (174 atoms): 35 s on one shared H100.", "rev-vdW-DF2 relaxation of a slab, 5 runs (144 to 174 atoms): 128 to 965 s each on 16 vCPUs (AMD EPYC, Intel Xeon).", "rev-vdW-DF2 single point on a slab, with a search for lower electronic states, 2 runs (144 atoms): 99 to 707 s each on 16 vCPUs (AMD EPYC, Intel Xeon).", "r²SCAN+rVV10 single point on a slab, with a search for lower electronic states, 2 runs (144 to 174 atoms): 380 to 409 s each on 16 vCPUs (AMD EPYC, Intel Xeon).", "optB88-vdW single point on a slab, with a search for lower electronic states, 2 runs (144 to 174 atoms): 102 to 375 s each on 16 vCPUs (AMD EPYC, Intel Xeon).", "RPBE single point on a slab, with a search for lower electronic states, 2 runs (144 to 174 atoms): 76 to 125 s each on 16 vCPUs (AMD EPYC).", "a run of the DFT code that needed more memory (174 atoms): 303 s on 16 vCPUs (AMD EPYC).", "rev-vdW-DF2 single point on a slab, with a search for lower electronic states (174 atoms): 296 s on 32 vCPUs (AMD EPYC).", "rev-vdW-DF2 force constants of an adsorbate by finite differences in the DFT code, 5 runs (174 atoms): 1,216 to 1,912 s each on 16 vCPUs (AMD EPYC, Intel Xeon)."]}